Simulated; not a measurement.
{"formula": "YPt2Sn", "space_group": "P6_3/mmc", "property": "surface energy and work function", "of": {"face": "(1 1 -2 0)", "termination": "YPt2Sn, with YPt2Sn at 2.26 Å beneath it as cut"}, "method": {"name": "r²SCAN on a slab", "program": "dft", "known_error": "In our r²SCAN tests, work functions were 0.2 eV too low on average and up to 0.7 (37 faces of 16 crystals), and five elements' mean surface energies within 21% of measurement; compounds' are untested."}, "notes": ["The surface stress is rough: in our test on one face of a metal, it went from 0.8 to 1.9 N/m with the mesh and the thickness.", "The cut breaks 11.2 Pt–Sn (2.73 Å), 11.2 Y–Pt (3.00 Å), 11.2 Y–Sn (3.46 Å) and 5.6 Pt–Pt (3.07 Å) bonds per nm², for the two new faces together.", "The slab is bare and stoichiometric. A learned potential (PET-OMat) chose its cut and starting positions, from which r²SCAN relaxed it. A reconstruction may have been missed, and no other thickness was tried.", "The values leave out spin–orbit coupling."], "caution": "The crystal's structure or ground state is in some doubt; see the notes after the results.", "values": {"surface_energy_J_per_m2": 1.34, "work_function_eV": 4.1, "tensile_surface_stress_averaged_over_directions_N_per_m": 1.4, "outer_atoms_move_out_from_slab_middle_A": {"Sn": 0.1, "Y": -0.1, "Pt": -0.16}}, "structure": {"cell": {"a": 4.526, "c": 9.097}, "sites": [["Y", "2c", "1/3", "2/3", 0.25], ["Pt", "4f", "1/3", "2/3", 0.5882], ["Sn", "2a", 0, 0, 0]], "relaxed_in": "r²SCAN", "starting_structure": "a calculated one from the Materials Project", "slab": {"atoms": 40, "thickness_A": 11.3, "surface_cell": {"a": 7.84, "b": 9.1, "gamma": 90.0}}}, "ground_state": {"method": "r²SCAN", "program": "dft", "energy_above_hull_meV_per_atom": 0, "magnetic_order": "none"}, "notes_on_the_results": {"notes": ["The remaining notes are on the crystal's structure and ground state.", "Learned potentials relaxed some other structures of this formula and put them higher, and DFT didn't calculate them, so one may still be lower."]}, "run_times": {"this_property": ["The learned potential PET-OMat, first guess at the structure, which DFT may not use (8 atoms): 11 s on 4 vCPUs (AMD EPYC).", "The learned potential PET-OMat, screening and relaxations of candidate slabs, 4 runs (at most 112 atoms): from 29 s (1 face) to 3.9 min (13 faces) on 16 vCPUs (AMD EPYC), summing to 6.0 min.", "r²SCAN relaxation in a fixed cell, 5 runs (cell with vacuum): from 18 s (16 atoms, 64 k-points, 5 steps) to 2.3 min (32 atoms, 40 k-points, 6 steps) on 16 vCPUs (AMD EPYC), summing to 5.3 min.", "r²SCAN single point, 6 runs: from 24 s (16 atoms, 144 k-points, cell with vacuum) to 73 s (32 atoms, 84 k-points, cell with vacuum) on 16 vCPUs (AMD EPYC), summing to 4.7 min.", "r²SCAN single point, 3 runs (8 atoms): from 17 s (1,152 k-points) to 57 s (1,224 k-points) on 4 vCPUs (AMD EPYC), summing to 2.2 min.", "Together these used 4.4 vCPU-hours.", "These runs were for 5 cuts of its faces together."]}}